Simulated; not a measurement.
{"formula": "Mg4Pd2PtAg", "space_group": "R-3m", "property": "Bader charges", "method": {"name": "r²SCAN, with Bader's analysis of the density", "program": "our DFT code", "known_error": "In our tests on over 100 crystals, our DFT code's and VASP's mean charges of an element differed by 0.01 e in the median, and by about 0.3 e at most, in perchlorates, where our DFT code's match a calculation with all the electrons."}, "notes": ["A Bader charge is not an oxidation state: in a salt it's usually smaller, and in an alloy it also counts how the atoms share the space.", "Our own script averages the atoms' charges, and gives any maximum of the density on a bond between two like atoms of a non-metal or metalloid to those atoms.", "Electrons between the atoms, as in an electride, count as an atom's unless the density has a maximum there.", "The values leave out spin–orbit coupling."], "values": {"mean_charges_e": {"Mg": 1.59, "Pd": -1.5, "Pt": -2.19, "Ag": -1.18}, "mean_basin_volumes_Å3": {"Mg": 5.5, "Pd": 25.9, "Pt": 30.1, "Ag": 25.3}}, "structure": {"cell": {"a": 4.503, "c": 22.111}, "sites": [["Mg", "6c", 0, 0, 0.1218], ["Mg", "6c", 0, 0, 0.3719], ["Pd", "6c", 0, 0, 0.2484], ["Pt", "3a", 0, 0, 0], ["Ag", "3b", 0, 0, 0.5]], "relaxed_in": "r²SCAN", "starting_structure": "a calculated one from the Alexandria database"}, "ground_state": {"method": "r²SCAN", "program": "our DFT code", "energy_above_hull_meV_per_atom": 13, "magnetic_order": "none"}, "run_times": {"this_property": ["Our DFT code, r²SCAN single point with Bader charges (8 atoms, 864 k-points): 19 s on 4 vCPUs (AMD EPYC)."]}}